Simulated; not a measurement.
{"formula": "Cs3CeF6", "space_group": "Fm-3m", "property": "refractive index and optical absorption", "method": {"name": "r²SCAN+U by independent particles, moved to HSE06's gap, without excitons, local fields, phonons or spin–orbit coupling", "program": "dft", "known_error": "We have no test on magnets, and in our tests on 54 other crystals with direct gaps over 1.2 eV, it missed the refractive index measured below the gap by 3% on average."}, "notes": ["In a magnet one shift for all transitions is crude, and those within an ion's own shell, which colour many such crystals, are missing. r²SCAN+U misplaces the f levels of Ce, so the transitions from or to them are unreliable.", "Spin–orbit coupling, which is left out, splits a partly filled f shell, and may change the gap and this spectrum markedly.", "The onsets share the error of HSE06's gap. We have no test on such magnets, and in our tests on 44 magnetic insulators of 3d metals HSE06 missed the measured gap by 0.7 eV on average.", "The remaining notes are on the crystal's structure and ground state.", "A real form can lie above another if it is made at high pressure or temperature. DFT can also misrank two forms, as r²SCAN puts rutile above anatase, and hcp Co above bcc.", "In our tests on UO₂, CeO₂ and CeF₃, the gap in r²SCAN+U was about 1 to 3 eV too narrow (against the measured gaps in Chen and Kaltsoyannis, J. Phys. Chem. C 126, 11426, 2022; Lukens et al., Chemical Science, 2023; and Itoh et al., Journal of Luminescence, 2009).", "r²SCAN+U can choose the wrong magnetic order, or give one to a crystal that really has none."], "caution": "The crystal's structure or ground state is in some doubt; see the notes after the results.", "values": {"refractive_index_at_long_wavelengths": 1.46, "electronic_permittivity": 2.13, "refractive_index_at_589_nm": 1.47, "abbe_number": 71, "onset_of_direct_absorption_at_1_per_μm_eV": 5.06, "onset_above_band_gap_eV": 2.07, "onset_of_direct_absorption_at_10_per_μm_eV": 8.94, "direct_absorption_at_589_nm_per_μm": 0, "efficiency_of_an_ideal_solar_cell_0.5_μm_thick_by_direct_absorption_percent": 0.0}, "structure": {"cell": {"a": 10.177}, "sites": [["Cs", "4a", 0, 0, 0], ["Cs", "8c", 0.25, 0.25, 0.25], ["Ce", "4b", 0.5, 0.5, 0.5], ["F", "24e", 0.2755, 0, 0]], "relaxed_in": "r²SCAN+U (U = 1 eV on Ce)", "starting_structure": "a calculated one from the Materials Project"}, "ground_state": {"method": "r²SCAN+U", "program": "dft", "energy_above_hull_meV_per_atom": 65, "magnetic_order": "ferromagnetic", "kind_of_order_is_decided_in_this_method": false}, "notes_on_the_results": {"notes": ["Every transition is moved up by 1.40 eV, which makes the least direct gap 3.00 eV, as in HSE06. That is also its band gap.", "The transition across r²SCAN+U's least direct gap, at Γ, is forbidden or nearly so: its Kane energy 2|p|²/m is under 0.01 eV. No transition at that point up to 3.0 eV higher has a mean Kane energy of 1 eV.", "Direct absorption that is under 1 per μm, but can still matter in a thick piece, begins at the least direct gap of 3.00 eV.", "Up to 10 eV, the mean ε₂, smoothed, has peaks of 0.26 at 5.3 eV and 1.4 at 9.8 eV.", "Sunlight (AM1.5G) offers 1.9 mA/cm² above the band gap of 3.00 eV, of which a film 500 nm thick on a mirror, with no reflection at its front, absorbs 0.0. With only the radiative loss of a perfect absorber with that gap, a film's efficiency would be 0.0%.", "The remaining notes are on the crystal's structure and ground state.", "Another structure of this formula, one built by analogy with a form of Cs₃LaBr₆, in space group P2_1/c, lies 55 meV per atom below the crystal.", "The magnetic order is undecided, since the lowest states are too close to rank with confidence. The spins lie 7.2 Å or more apart and hardly couple, so they would be paramagnetic at all but the lowest temperatures."]}, "run_times": {"this_property": ["HSE06 single point with band energies (10 atoms, 3×3×3 k-mesh, bands at 3 k-points, spin-polarised): 85 s on 16 vCPUs (AMD EPYC).", "r²SCAN+U single point with independent-particle optics, 2 runs (10 atoms, 6×6×6 k-mesh, spin-polarised): 36 s (1 k-point for the optics, 31 empty bands) and 5.7 min (60 empty bands) on 4 vCPUs (AMD EPYC).", "Together these used 48 vCPU-minutes."]}}